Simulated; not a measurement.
{"material": "A free film of rock salt (Fm-3m) MgO with (100) faces, 7 layers of cations thick, in a 3×3 cell, at its crystal's own lattice, bare, doped with 1 × (1 Sr for Mg) in the cell", "series": ["A free film of rock salt (Fm-3m) MgO with (100) faces, 7 layers of cations thick, in a 3×3 cell, at its crystal's own lattice, bare, doped with 1 × (a dopant's neutral group) in the cell. What changes is the dopant."], "method": "Plane-wave PAW DFT in VASP 6.6.1, with static nuclei and a 600 eV cutoff, on a neutral periodic film of Mg62SrO63 with 14 Å of vacuum and a dipole correction. It was cut from the crystal's r²SCAN+rVV10 structure (indexed on a cell of 4.187, 4.187 and 4.187 Å at 90.0°, 90.0° and 90.0°), with a face of 8.882 × 8.882 Å at 90.0°. Energies are on a 1×2 k-mesh that is shifted off Γ. Levels are on a 2×2 one with Γ, which can miss a band's edge, and so are HSE06's energies, as differences from r²SCAN+rVV10's. One-shot HSE06 is HSE06's energy and levels on r²SCAN+rVV10's orbitals, without self-consistency. There is no vibrational energy, substrate or electrode. The cell has 63 cation sites, 9 in each layer, so the dopants aren't dilute. At each depth the learned potential PET-MAD, with an electrostatic term of ours, searched their sites and surroundings, from the undoped film's r²SCAN+rVV10 structure. The dopants stay in the named layers of cations, or for an anion beside them, and anything that only balances their charge may lie about a layer further. The middle is only 3 layers under a face's, so it isn't the bulk. r²SCAN+rVV10 relaxed the lowest few, with every atom free and steps from PET-MAD, and the other functionals' values are single points on the lowest that keeps the phase, or failing that the lowest. For the solution energy the undoped film takes up 1 cation of rock-salt SrO and gives off 1 cation of rock-salt MgO. By our own mark, a doped film keeps its phase if the bonds of the half of its cations that lie furthest from the dopants are, as vectors, within 0.16 Å of the undoped film's on average.", "known_errors": ["r²SCAN+rVV10's segregation energies, against 4 estimated from annealed surfaces (Y in ZrO2 and Al2O3, Ca in MgO and Mg in Al2O3): 143% off on average (our mark is 50%), and 3 are too large in size; 4 of 4 have the right sign. This missed our marks. Their trends across dopants, and the solution energies, are unchecked.", "The crystals' ionisation energies in HSE06, one-shot or self-consistent, against 9 from photoemission on oxides and GaN: 7% off on average (our mark is 10%), and 3 are too large in size; the changes between them are 71% off (mark 50%), and 24 of 27 go the right way. This missed our marks.", "A search with twice the effort, from another seed, found a lower form, by over 0.05 eV a cell, in 3 of 35 of the dopants' depths that keep their phase. The largest gain was 1.05 eV a cell, or 70% of their mean solution energy.", "In PBEsol, Quantum ESPRESSO's energies for each area differ from VASP's by 1.1% on average, in 82 of our bare films.", "On average over the 12 of our bare MgO films that had both, one-shot HSE06 differs from self-consistent HSE06 by 0.3% in the energy for each area, +0.18 eV (+3.1%) in the ionisation energy and +0.05 eV (+1.3%) in the gap.", "A dopant's own empty level may be further off. One-shot gaps are wider than self-consistent ones by 10% in TiO2, 32% in CeO2, and within 5% of them in our other compounds that had both.", "A doped film often has several nearly tied forms, and which is lowest can change the vacuum's step by 1 eV, or as much as its whole size."], "thickness_at_the_crystal's_density_nm": 1.47, "segregation_energy_eV_per_Sr": {"about": "The film's energy with the dopants there, over that with them in its middle.", "in the top layer": {"r²SCAN+rVV10": -2.762, "r²SCAN": -2.793, "PBEsol": -2.424, "LDA": -2.428, "one-shot HSE06": -2.678, "methods_agree_on_the_sign": "yes"}, "in the second layer": {"r²SCAN+rVV10": -0.143, "r²SCAN": -0.143, "PBEsol": -0.112, "LDA": -0.111, "one-shot HSE06": -0.122, "methods_agree_on_the_sign": "yes"}}, "about_the_edges": "Against the vacuum beside each face. The film's own edges are its last filled and first empty levels, wherever in the film they lie.", "the_undoped_film's_own_edges_eV": {"r²SCAN+rVV10": {"top": {"ionisation_energy": 5.47, "electron_affinity": 1.21}, "bottom": {"ionisation_energy": 5.47, "electron_affinity": 1.21}, "gap": 4.26}, "one-shot HSE06": {"top": {"ionisation_energy": 6.25, "electron_affinity": 1.16}, "bottom": {"ionisation_energy": 6.25, "electron_affinity": 1.16}, "gap": 5.09}}, "about_the_sites": "Coordinations are Hoppe's effective ones, with their weighted bond lengths, and charges are Bader's.", "with_the_dopants": {"in the top layer": {"search": "PET-MAD relaxed 178 starts, of which 0 left the phase, and r²SCAN+rVV10 relaxed 1. Of PET-MAD's starts, 4 came from the forms that like dopants or hosts take.", "r²SCAN+rVV10_change_in_the_bonds_far_from_them_A": 0.0, "that_change_in_each_layer_from_the_top_A": [0.16, 0.04, 0.01, 0.0, 0.0, 0.0, 0.0], "solution_energy_eV_per_Sr": {"r²SCAN+rVV10": 0.161, "r²SCAN": 0.185, "PBEsol": 0.187, "LDA": 0.008, "one-shot HSE06": 0.199, "methods_agree_on_the_sign": "too close to tell"}, "change_from_the_undoped_film_in_the_top's_vacuum_over_the_bottom's_eV": {"r²SCAN+rVV10": -1.05, "r²SCAN": -1.06, "PBEsol": -0.99, "LDA": -1.0}, "the_film's_own_edges_eV": {"r²SCAN+rVV10": {"top": {"ionisation_energy": 4.43, "electron_affinity": 0.89}, "bottom": {"ionisation_energy": 5.48, "electron_affinity": 1.94}, "gap": 3.54}, "one-shot HSE06": {"top": {"ionisation_energy": 5.21, "electron_affinity": 0.9}, "bottom": {"ionisation_energy": 6.27, "electron_affinity": 1.95}, "gap": 4.32}}, "r²SCAN+rVV10_sites": [{"what": "Sr", "depth_under_the_top_layer_A": -0.85, "coordination": 4.1, "bond_A": 2.366, "bader_charge_e": 1.56}]}, "in the second layer": {"search": "PET-MAD relaxed 178 starts, of which 0 left the phase, and r²SCAN+rVV10 relaxed 1. Of PET-MAD's starts, 4 came from the forms that like dopants or hosts take.", "r²SCAN+rVV10_change_in_the_bonds_far_from_them_A": 0.0, "that_change_in_each_layer_from_the_top_A": [0.08, 0.09, 0.04, 0.01, 0.0, 0.0, 0.0], "solution_energy_eV_per_Sr": {"r²SCAN+rVV10": 2.78, "r²SCAN": 2.835, "PBEsol": 2.5, "LDA": 2.325, "one-shot HSE06": 2.754, "methods_agree_on_the_sign": "yes"}, "change_from_the_undoped_film_in_the_top's_vacuum_over_the_bottom's_eV": {"r²SCAN+rVV10": 0.04, "r²SCAN": 0.04, "PBEsol": 0.04, "LDA": 0.04}, "the_film's_own_edges_eV": {"r²SCAN+rVV10": {"top": {"ionisation_energy": 5.5, "electron_affinity": 1.26}, "bottom": {"ionisation_energy": 5.45, "electron_affinity": 1.22}, "gap": 4.24}, "one-shot HSE06": {"top": {"ionisation_energy": 6.29, "electron_affinity": 1.21}, "bottom": {"ionisation_energy": 6.25, "electron_affinity": 1.17}, "gap": 5.08}}, "r²SCAN+rVV10_sites": [{"what": "Sr", "depth_under_the_top_layer_A": 2.04, "coordination": 5.9, "bond_A": 2.299, "bader_charge_e": 1.44}]}, "in the middle": {"search": "PET-MAD relaxed 178 starts, of which 0 left the phase, and r²SCAN+rVV10 relaxed 1. Of PET-MAD's starts, 4 came from the forms that like dopants or hosts take.", "r²SCAN+rVV10_change_in_the_bonds_far_from_them_A": 0.01, "that_change_in_each_layer_from_the_top_A": [0.01, 0.02, 0.05, 0.09, 0.05, 0.02, 0.01], "solution_energy_eV_per_Sr": {"r²SCAN+rVV10": 2.923, "r²SCAN": 2.978, "PBEsol": 2.612, "LDA": 2.436, "one-shot HSE06": 2.877, "methods_agree_on_the_sign": "yes"}, "change_from_the_undoped_film_in_the_top's_vacuum_over_the_bottom's_eV": {"r²SCAN+rVV10": 0.0, "r²SCAN": 0.0, "PBEsol": 0.0, "LDA": 0.0}, "the_film's_own_edges_eV": {"r²SCAN+rVV10": {"top": {"ionisation_energy": 5.46, "electron_affinity": 1.21}, "bottom": {"ionisation_energy": 5.46, "electron_affinity": 1.21}, "gap": 4.25}, "one-shot HSE06": {"top": {"ionisation_energy": 6.26, "electron_affinity": 1.16}, "bottom": {"ionisation_energy": 6.25, "electron_affinity": 1.16}, "gap": 5.09}}, "r²SCAN+rVV10_sites": [{"what": "Sr", "depth_under_the_top_layer_A": 6.32, "coordination": 6.0, "bond_A": 2.285, "bader_charge_e": 1.44}]}}, "r²SCAN+rVV10_structure_with_the_dopants_in_the_top_layer": {"cell_A": [[8.882, 0.0, 0.0], [0.0, 8.882, 0.0], [0.0, 0.0, 27.5]], "fractional_positions": {"Sr": "0.1670 0.8330 0.7455", "O": "0.3431 0.6568 0.7156; 0.9908 0.6568 0.7155; 0.3431 0.0091 0.7155; 0.9909 0.0091 0.7155; 0.6670 0.3330 0.7134; 0.0002 0.3330 0.7128; 0.6670 0.6663 0.7128; 0.6670 0.9997 0.7128; 0.3337 0.3330 0.7128; 0.1669 0.5000 0.6363; 0.5000 0.8331 0.6363; 0.8339 0.8331 0.6363; 0.1669 0.1661 0.6363; 0.5005 0.4995 0.6358; 0.8333 0.4995 0.6358; 0.5005 0.1666 0.6358; 0.8334 0.1666 0.6358; 0.1669 0.8330 0.6355; 0.0000 0.0000 0.5601; 0.3337 0.0000 0.5601; 0.0000 0.6662 0.5601; 0.3338 0.6662 0.5601; 0.6669 0.6668 0.5600; 0.3332 0.3331 0.5600; 0.0006 0.3331 0.5600; 0.6669 0.9994 0.5600; 0.6669 0.3331 0.5598; 0.1668 0.8331 0.4839; 0.5001 0.8331 0.4838; 0.8335 0.8331 0.4838; 0.1668 0.4998 0.4838; 0.1668 0.1664 0.4838; 0.5001 0.4998 0.4838; 0.8335 0.4998 0.4838; 0.5001 0.1664 0.4838; 0.8335 0.1664 0.4838; 0.6667 0.3331 0.4077; 0.3333 0.3331 0.4077; 0.6667 0.6664 0.4077; 0.6667 0.9997 0.4077; 0.0000 0.3331 0.4077; 0.3333 0.6664 0.4077; 0.3333 0.9997 0.4077; 0.0000 0.6664 0.4077; 0.0000 0.9997 0.4077; 0.4999 0.4997 0.3317; 0.4999 0.1664 0.3317; 0.8332 0.4997 0.3317; 0.8332 0.1664 0.3317; 0.4999 0.8330 0.3317; 0.8332 0.8330 0.3317; 0.1666 0.4997 0.3317; 0.1666 0.1664 0.3317; 0.1666 0.8330 0.3317; 0.6665 0.3330 0.2545; 0.6665 0.6664 0.2545; 0.6665 0.9997 0.2545; 0.3332 0.3330 0.2545; 0.9999 0.3330 0.2545; 0.9999 0.6664 0.2545; 0.3332 0.6664 0.2545; 0.3332 0.9997 0.2545; 0.9999 0.9997 0.2545", "Mg": "0.8315 0.4975 0.7111; 0.5024 0.4975 0.7111; 0.5024 0.1684 0.7111; 0.8315 0.1684 0.7111; 0.1670 0.4949 0.7102; 0.5051 0.8330 0.7102; 0.8289 0.8330 0.7102; 0.1670 0.1711 0.7102; 0.3309 0.6691 0.6375; 0.0030 0.6691 0.6375; 0.3309 0.9970 0.6375; 0.0030 0.9970 0.6375; 0.6669 0.6653 0.6357; 0.9992 0.3331 0.6357; 0.6669 0.0009 0.6357; 0.3347 0.3331 0.6357; 0.6669 0.3331 0.6353; 0.1669 0.8331 0.5603; 0.1669 0.5006 0.5600; 0.4994 0.8331 0.5600; 0.8343 0.8331 0.5600; 0.1669 0.1657 0.5600; 0.4997 0.5003 0.5599; 0.8341 0.5003 0.5599; 0.4997 0.1659 0.5599; 0.8341 0.1659 0.5599; 0.3333 0.9996 0.4839; 0.0002 0.9996 0.4839; 0.3333 0.6665 0.4839; 0.0002 0.6665 0.4839; 0.6668 0.3331 0.4838; 0.3333 0.3331 0.4838; 0.6668 0.6665 0.4838; 0.6668 0.9996 0.4838; 0.0002 0.3331 0.4838; 0.1667 0.8331 0.4077; 0.5000 0.1664 0.4077; 0.5000 0.4998 0.4077; 0.8333 0.1664 0.4077; 0.8333 0.4998 0.4077; 0.5000 0.8331 0.4077; 0.1667 0.1664 0.4077; 0.1667 0.4998 0.4077; 0.8334 0.8331 0.4077; 0.6666 0.3330 0.3314; 0.9999 0.3330 0.3314; 0.3332 0.3330 0.3314; 0.6666 0.9997 0.3314; 0.6666 0.6664 0.3314; 0.9999 0.9997 0.3314; 0.9999 0.6664 0.3314; 0.3332 0.9997 0.3314; 0.3332 0.6664 0.3314; 0.8332 0.1664 0.2561; 0.8332 0.4997 0.2561; 0.4998 0.1664 0.2561; 0.4998 0.4997 0.2561; 0.8332 0.8330 0.2561; 0.1665 0.1664 0.2561; 0.1665 0.4997 0.2561; 0.4998 0.8330 0.2561; 0.1665 0.8330 0.2561"}}, "run_times": ["a crystal's r²SCAN+rVV10 relaxation in VASP, with steps from PET-MAD, 2 runs (2 atoms): 89 to 151 s each on 8 vCPUs (AMD EPYC).", "a search of the faces with the learned potential PET-MAD, 4 runs (14 to 126 atoms): 60 to 1,015 s each on 16 vCPUs (AMD EPYC, Intel Xeon).", "a film's r²SCAN+rVV10 relaxation in VASP, with steps from PET-MAD (14 atoms): 267 s on 8 vCPUs (AMD EPYC).", "a film's r²SCAN+rVV10 relaxation in VASP, with steps from PET-MAD, 4 runs (126 atoms): 782 to 2,966 s each on 32 vCPUs (AMD EPYC).", "a search of the dopants' sites with the learned potential PET-MAD, 6 runs (126 atoms): 121 to 165 s each on 32 vCPUs (AMD EPYC, Intel Xeon).", "a search of the dopants' sites with the learned potential PET-MAD, 3 runs (126 atoms): 63 to 92 s each on 8 vCPUs (AMD EPYC).", "a film's single points in VASP, in r²SCAN+rVV10, r²SCAN, PBEsol and the LDA, with Bader's charges by critic2, 4 runs (126 atoms): 1,441 to 2,215 s each on 32 vCPUs (AMD EPYC).", "a film's one-shot HSE06 single point in VASP, after one in r²SCAN+rVV10, 4 runs (126 atoms): 1,161 to 2,824 s each on 32 vCPUs (AMD EPYC, Intel Xeon).", "a crystal's single points in VASP, in r²SCAN+rVV10, r²SCAN, PBEsol and the LDA, with Bader's charges by critic2 (18 atoms): 185 s on 16 vCPUs (AMD EPYC).", "a crystal's one-shot HSE06 single point in VASP, after one in r²SCAN+rVV10 (18 atoms): 142 s on 16 vCPUs (AMD EPYC).", "a crystal's single points in VASP, in r²SCAN+rVV10, r²SCAN, PBEsol and the LDA, with Bader's charges by critic2, 2 runs (2 atoms): 146 to 153 s each on 8 vCPUs (AMD EPYC).", "a crystal's one-shot HSE06 single point in VASP, after one in r²SCAN+rVV10, 2 runs (2 atoms): 71 to 105 s each on 8 vCPUs (AMD EPYC)."]}